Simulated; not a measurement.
{"formula": "VNiP", "space_group": "Pnma", "property": "Bader charges", "method": {"name": "r²SCAN, with Bader's analysis of the density", "program": "our DFT code", "known_error": "In our tests on over 100 crystals, our DFT code's and VASP's mean charges of an element differed by 0.01 e in the median, and by about 0.3 e at most, in perchlorates, where our DFT code's match a calculation with all the electrons."}, "notes": ["A Bader charge is not an oxidation state: in a salt it's usually smaller, and in an alloy it also counts how the atoms share the space.", "Our own script averages the atoms' charges, and gives any maximum of the density on a bond between two like atoms of a non-metal or metalloid to those atoms.", "Electrons between the atoms, as in an electride, count as an atom's unless the density has a maximum there."], "caution": "The crystal's structure or ground state is in some doubt; see the notes after the results.", "structure": {"cell": {"a": 5.85, "b": 3.514, "c": 6.807}, "sites": [["V", "4c", 0.0273, 0.25, 0.1687], ["Ni", "4c", 0.1438, 0.25, 0.5649], ["P", "4c", 0.2654, 0.25, 0.8748]], "relaxed_in": "r²SCAN", "starting_structure": "a calculated one from the Materials Project"}, "values": {"mean_charges_e": {"V": 1.17, "Ni": -0.1, "P": -1.06}, "mean_basin_volumes_Å3": {"V": 9.6, "Ni": 10.6, "P": 14.8}}, "ground_state": {"method": "r²SCAN", "program": "our DFT code", "energy_above_hull_meV_per_atom": 0, "magnetic_order": "antiferromagnetic"}, "notes_on_the_results": {"notes": ["The remaining notes are on the crystal's structure and ground state.", "Only some starts reach its moments, and DFT often gives such a metal moments that the real one lacks, so this one's may not be real."]}, "run_times": {"this_property": ["Our DFT code, r²SCAN single point with Bader charges (24 atoms, 336 k-points, spin-polarised): 77 s on 16 vCPUs (AMD EPYC)."]}}